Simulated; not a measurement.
{"film": "amorphous LaAlO₃", "gas": "HCl", "bond": "La–O", "reaction": "La–O + HCl → La–Cl + H–O", "method": "Plane-wave PAW DFT in VASP 6.6.1, at Γ, in fixed periodic cells with one molecule and no spin. The learned potential PET-MAD, with D3(BJ), proposed paths from each bond's roomiest sides, chose the bonds that DFT repeats, and chose the optimiser's steps. r²SCAN+rVV10 converged every minimum and saddle on its own forces at 400 eV, and relaxed down both sides of each saddle. Vibrations, and the energies that an outcome or a doubt quotes, are also at those settings. The other energies are single points at those structures, at 600 eV and with harder PAW datasets for most non-metals, in r²SCAN+rVV10, r²SCAN, rev-vdW-DF2 and PBE0-D3(BJ), of which the last three may prefer other structures. The top and the products were also tried as a triplet and with opposed spins, in r²SCAN+rVV10.", "cells": "The film is modelled by 6 periodic cells, with no surface, which were chosen from 8 for a low energy and a wide gap. First the learned potential PET-MAD-S 1.6 quenched them from the melt at a median of about 60 K/ps, with springs to keep hot anions from pairing. r²SCAN, in an earlier build of our DFT code, then aged each by keeping whichever of over 100 local disturbances lowered it, and r²SCAN+rVV10 relaxed it to zero stress. This record uses 3 of them, with their atoms relaxed again in VASP.", "atoms_in_a_cell": {"Al": 21, "La": 21, "O": 63}, "check_against_measurements": "These reactions missed our check against the literature, which is thin, and covers only H₂O and H₂ at Si–O, Ge–O, Si–Si and Si–N. With zero-point energies, r²SCAN+rVV10's lowest energies of reaction were 0.5 to 1.6 eV under four measured enthalpies, in silica, a sodium silicate and amorphous silicon, with one sign right. That mean error of 1.1 eV, or 530% of their size, misses both our first mark of 35% and the looser 0.3 eV that replaced it. Looking afterwards, we found each measured value between our lowest and typical ones, so these quickly made cells' most strained bonds are probably weaker than those that such measurements see. Only two of three measured orders were right, as H₂ came out harder to free from silicon than from its nitride. Two barriers met their mark of 25% on average, which says little: H₂'s release from silicon was 36% too high, and SiO₂'s typical barrier for H₂O matched a value that a model only extrapolates from the growth of cracks.", "known_errors": "In 14 such reactions of small molecules, all four functionals put the top too low against CCSD(T), by 0.16 to 0.23 eV on average (12 to 18%). So their agreement doesn't bound the error, and a rate may be 10³ to 10⁴ times too high at 25 °C, though tunnelling would raise the true one. Their energies of reaction were 0.03 to 0.05 eV off (4 to 8%). At 26 bonds in films, none of them a sulphide or selenide, our second DFT code agreed in r²SCAN+rVV10 to about 0.01 eV (1 to 2%). So did a 2×2×2 mesh, but for In₂O₃ and silicon's Si–Si, where it was 0.05 to 0.08 eV higher (3 to 13%). The search can miss the molecule's lowest pose near a bond, which leaves a barrier too low. The rest is by the learned potential. In a cell twice as wide, tops moved by 0.05 eV on average (3%) and products by 0.08 eV (13%), mostly down. The choice of random bonds leaves a typical value unsure by about 0.2 eV (11% of a top, and 27% of an energy of reaction), and a lowest value depends on these cells' few most strained bonds. The search is less sure in a film with a metal. In three of six such cases, twice the effort found a top or products 0.3 to 0.4 eV lower (about half the lowest values' mean size). It moved medians by up to 0.4 eV (45% of their mean size) for H₂O, and by up to 1.9 eV (160%) for HBr in Al₂O₃, so a large molecule's typical values in a dense film mean little.", "definitions": "The molecule H–Y splits across one of the film's bonds M–X, to give M–Y and X–H. Here M is La, X is O, and Y is the molecule's Cl. At a metal, Y usually ends among several cations, of which M is only one and needn't be the nearest, so a film's different bonds can give much the same products. Energies over the free gas include the strain of making room in a cell of fixed volume, which a surface would spare, and which can outweigh the bonds' own energies in a dense film or for a large molecule. The molecule reacts alone, inside the film. A second molecule, a surface, a charge or a radical can lower the barrier greatly. Other reactions, as where H goes to an atom that isn't bonded to M, weren't searched, and may be easier or end lower. These products too may lie lower once they have moved further apart. The top is the path's highest saddle, and the barrier counts from the lowest minimum found before it, which is usually the intact molecule near the bond or bound to M. Its way through the film to that minimum isn't included, and may be the slower step. The potential also proposed other forms of the molecule and of the products near the path's two ends, and the ways between those and the path weren't followed. The energy of reaction is that of the products' lowest form found. Where the film relaxed lower once the gas was taken away, energies count from that. Rates are for one bond, by harmonic transition-state theory, with no tunnelling or back reaction. Only the molecule, M, X and X's own H vibrate, none more softly than 60 cm⁻¹. A prefactor goes with the barrier as given, and so holds the zero-point term. The rate at 1 bar is the rate once there times the chance that a molecule is there, in equilibrium with an ideal gas, and free energies have each gas at 1 bar. The film needn't last at these temperatures.", "search": "The cells have 413 such bonds. The potential searched 24 at random, and 24 more whose tops or products were their cell's lowest in a quicker look at the rest. At the random ones it found the molecule falling apart once it was put there at 20 and the molecule splitting at another bond first at 4. Those counts aren't DFT's.", "summary_eV": {"the lowest top over the free gas": {"note": "Of the 6 bonds studied, the molecule falls apart with no barrier once it's put there at 3 and falls apart from a start with the bond already open at 3. By the potential, the molecule splits at another bond first at 4 of 24 random bonds, so it may have easier ways to react."}, "the barrier at the bond with the lowest top": {"note": "Of the 6 bonds studied, the molecule falls apart with no barrier once it's put there at 3 and falls apart from a start with the bond already open at 3. By the potential, the molecule splits at another bond first at 4 of 24 random bonds, so it may have easier ways to react."}, "the lowest energy of reaction": {"r²SCAN+rVV10": -1.58, "r²SCAN": -1.22, "rev-vdW-DF2": -1.36, "PBE0-D3(BJ)": -1.75}, "a typical top over the free gas": {"note": "Of the 3 typical bonds studied, the molecule falls apart with no barrier once it's put there at 2 and falls apart from a start with the bond already open at 1."}, "a typical barrier": {"note": "None is given at a metal, where it would mostly measure dragging a bound molecule from another cation to a crowded bond."}, "a typical energy of reaction": {"r²SCAN+rVV10": -0.07, "r²SCAN": 0.3, "rev-vdW-DF2": 0.02, "PBE0-D3(BJ)": -0.16, "note": "It's over 3 bonds. M and X stay bonded at 2 of them. A doubt at one of them: With the gas taken from the path's start, the film relaxes to a form 0.41 eV over its first, so energies over the bare film may be too high by as much. A doubt at one of them: With the gas taken from the path's start, the film relaxes to a form 0.37 eV over its first, so energies over the bare film may be too high by as much. A doubt at one of them: With the gas taken from the path's start, the film relaxes to a form 2.26 eV over its first, so energies over the bare film may be too high by as much."}}, "methods_agree_on": {"the sign of the lowest energy of reaction": true, "the sign of a typical energy of reaction": false, "the order of their energies of reaction": false}, "bonds": [{"cell": 1, "atoms_M_and_X": [41, 47], "chosen_for": "being typical", "outcome": "Once put beside the bond, the molecule falls apart with no barrier. It was let go from a structure that the potential had relaxed with the molecule held together, which is no minimum, and which r²SCAN+rVV10 at 400 eV puts about 1.7 eV over the free gas. M and X stay bonded in the products.", "over_the_free_gas_and_the_bare_film_eV": {"products": {"r²SCAN+rVV10": -0.34, "r²SCAN": 0.03, "rev-vdW-DF2": -0.22, "PBE0-D3(BJ)": -0.53}}, "r²SCAN+rVV10": {"zero-point_energies_to_add_eV": {"products": 0.17}, "bare_film": {"M's_neighbours_Å": "O 2.38, O 2.40, O 2.43, O 2.46, O 2.67, O 2.71, O 3.02, O 3.11", "X's_neighbours_Å": "La 2.31, La 2.32, La 2.42, La 2.43", "angles_at_X_from_M_degrees": [103, 105, 110], "distances_Å": {"M–X": 2.43}, "Bader_charges": {"M": 2.14, "X": -1.35}, "gap_at_Γ_eV": {"r²SCAN+rVV10": 3.95, "PBE0-D3(BJ)": 5.87}}, "products": {"distances_Å": {"M–X": 2.59, "M–Y": 2.84, "Y–H": 2.63, "X–H": 1.01}, "Bader_charges": {"M": 2.11, "X": -1.36, "Y": -0.73, "H": 0.59}, "Y's_neighbours_Å": "La 2.78, La 2.83, La 2.84, La 2.92, La 3.41", "other_bonds_changed": {"made": {"Al–O": 2, "La–O": 3, "La–Cl(Y)": 3}, "parted": {"La–O": 3, "La(M)–O": 2}}, "gap_at_Γ_eV": {"r²SCAN+rVV10": 4.03, "PBE0-D3(BJ)": 5.98}}, "atoms_about_M_in_the_products_Å": "La(M) 0.00 0.00 0.00; O -0.63 1.85 -1.19; O 1.43 -0.94 1.57; O 2.18 1.05 -0.27; H(H) -1.35 -1.84 1.01; O -0.47 1.66 1.90; O(X) -1.43 -1.20 1.79; O 0.88 -2.33 -1.12; Cl(Y) -2.71 -0.42 -0.74; O -1.62 -3.09 -0.12; Al -0.12 -3.78 -0.71; La -2.92 0.77 2.46; La 0.28 -1.61 3.57; O -3.81 1.75 0.51; La -3.13 2.17 -2.00; La -2.88 -2.73 -2.27; La -2.98 -3.19 1.95; O -0.96 -4.01 2.87; La -5.46 -0.11 -0.12", "rates": {"25 °C": {"free_energy_of_reaction_eV": 0.28}, "400 °C": {"free_energy_of_reaction_eV": 0.9}, "900 °C": {"free_energy_of_reaction_eV": 1.71}}}, "doubts": ["Some of these results are doubtful; see the notes after them."], "notes_on_the_results": {"doubts": ["With the gas taken from the path's start, the film relaxes to a form 0.41 eV over its first, so energies over the bare film may be too high by as much."]}}, {"cell": 2, "atoms_M_and_X": [29, 87], "chosen_for": "being typical", "outcome": "With the bond already open, the molecule falls apart. It was let go from a structure that the potential had relaxed with the molecule held together, which is no minimum, and which r²SCAN+rVV10 at 400 eV puts about 2.0 eV over the free gas. ", "over_the_free_gas_and_the_bare_film_eV": {"products": {"r²SCAN+rVV10": 0.52, "r²SCAN": 0.89, "rev-vdW-DF2": 0.61, "PBE0-D3(BJ)": 0.43}}, "r²SCAN+rVV10": {"zero-point_energies_to_add_eV": {"products": 0.17}, "bare_film": {"M's_neighbours_Å": "O 2.40, O 2.45, O 2.50, O 2.51, O 2.53, O 2.60, O 2.67", "X's_neighbours_Å": "Al 1.75, La 2.48, La 2.67, La 2.75", "angles_at_X_from_M_degrees": [100, 102, 103], "distances_Å": {"M–X": 2.67}, "Bader_charges": {"M": 2.15, "X": -1.54}, "gap_at_Γ_eV": {"r²SCAN+rVV10": 4.14, "PBE0-D3(BJ)": 6.0}}, "products": {"distances_Å": {"M–X": 4.08, "M–Y": 3.02, "Y–H": 1.97, "X–H": 0.98}, "Bader_charges": {"M": 2.12, "X": -1.46, "Y": -0.76, "H": 0.61}, "Y's_neighbours_Å": "Al 2.80, La 2.84, La 3.02, La 3.48", "other_bonds_changed": {"made": {"Al–O": 2, "La–Cl(Y)": 1, "La(M)–O": 1, "La–O": 3}, "parted": {"La–O": 5}}, "gap_at_Γ_eV": {"r²SCAN+rVV10": 4.06, "PBE0-D3(BJ)": 5.94}}, "atoms_about_M_in_the_products_Å": "La(M) 0.00 0.00 0.00; O -0.78 2.11 0.77; O -1.59 -1.85 -0.14; O 1.53 1.34 -1.39; O -1.50 1.08 -1.67; O 0.47 -1.71 -1.82; O 0.91 0.76 2.33; O 2.70 -0.45 0.38; Cl(Y) 1.19 -2.67 0.75; Al -0.69 -2.89 -1.31; H(H) -0.44 -2.63 1.86; O(X) -0.93 -2.96 2.66; O -3.10 -1.16 2.53; O -0.93 -0.39 4.19; Al -1.81 -1.73 3.57; La -2.87 -3.58 0.95; La 1.60 -3.65 3.39; O 3.87 -4.01 0.83; O 1.36 -5.50 1.36; O -2.43 -2.47 5.03", "rates": {"25 °C": {"free_energy_of_reaction_eV": 1.13}, "400 °C": {"free_energy_of_reaction_eV": 1.74}, "900 °C": {"free_energy_of_reaction_eV": 2.53}}}, "doubts": ["Some of these results are doubtful; see the notes after them."], "notes_on_the_results": {"doubts": ["With the gas taken from the path's start, the film relaxes to a form 0.37 eV over its first, so energies over the bare film may be too high by as much."]}}, {"cell": 2, "atoms_M_and_X": [33, 61], "chosen_for": "a low top", "outcome": "With the bond already open, the molecule falls apart. It was let go from a structure that the potential had relaxed with the molecule held together, which is no minimum, and which r²SCAN+rVV10 at 400 eV puts about 0.4 eV over the free gas. ", "over_the_free_gas_and_the_bare_film_eV": {"products": {"r²SCAN+rVV10": -1.11, "r²SCAN": -0.77, "rev-vdW-DF2": -0.86, "PBE0-D3(BJ)": -1.37}}, "r²SCAN+rVV10": {"zero-point_energies_to_add_eV": {"products": 0.16}, "bare_film": {"M's_neighbours_Å": "O 2.22, O 2.50, O 2.50, O 2.51, O 2.73, O 2.88", "X's_neighbours_Å": "Al 1.79, La 2.50, La 2.53, La 2.58", "angles_at_X_from_M_degrees": [91, 111, 141], "distances_Å": {"M–X": 2.5}, "Bader_charges": {"M": 2.17, "X": -1.52}, "gap_at_Γ_eV": {"r²SCAN+rVV10": 4.14, "PBE0-D3(BJ)": 6.0}}, "products": {"distances_Å": {"M–X": 3.78, "M–Y": 2.81, "Y–H": 1.89, "X–H": 0.99}, "Bader_charges": {"M": 2.13, "X": -1.47, "Y": -0.73, "H": 0.63}, "Y's_neighbours_Å": "La 2.81, La 2.96, La 3.00, La 3.54", "other_bonds_changed": {"made": {"La(M)–O": 1, "La–Cl(Y)": 2}, "parted": {"La(M)–O": 1}}, "gap_at_Γ_eV": {"r²SCAN+rVV10": 4.29, "PBE0-D3(BJ)": 6.13}}, "atoms_about_M_in_the_products_Å": "La(M) 0.00 0.00 0.00; O -2.05 -0.77 -0.02; O 1.14 1.32 1.71; O -0.06 -0.32 -2.50; O -1.06 1.89 -1.34; O 2.24 0.97 -0.76; Cl(Y) 0.16 -2.80 -0.18; H(H) 1.86 -2.32 -0.84; O(X) 2.67 -2.28 -1.40; La 2.50 -0.13 -2.94; O 2.77 -2.36 1.83; La -2.73 -2.94 -0.93; La 4.69 -1.78 0.01; Al 3.07 -4.01 -1.85; O 1.77 -5.12 -1.74; La 0.65 -5.65 0.47; O 5.12 -0.95 -2.43; O 4.25 -4.34 -0.57; O 4.06 -3.53 -3.22", "rates": {"25 °C": {"free_energy_of_reaction_eV": -0.5}, "400 °C": {"free_energy_of_reaction_eV": 0.11}, "900 °C": {"free_energy_of_reaction_eV": 0.89}}}}, {"cell": 2, "atoms_M_and_X": [37, 94], "chosen_for": "low products", "outcome": "With the bond already open, the molecule falls apart. It was let go from a structure that the potential had relaxed with the molecule held together, which is no minimum, and which r²SCAN+rVV10 at 400 eV puts about 0.9 eV over the free gas. ", "over_the_free_gas_and_the_bare_film_eV": {"products": {"r²SCAN+rVV10": -1.58, "r²SCAN": -1.22, "rev-vdW-DF2": -1.36, "PBE0-D3(BJ)": -1.75}}, "r²SCAN+rVV10": {"zero-point_energies_to_add_eV": {"products": 0.16}, "bare_film": {"M's_neighbours_Å": "O 2.43, O 2.45, O 2.45, O 2.49, O 2.53, O 2.60, O 2.88", "X's_neighbours_Å": "La 2.32, La 2.40, La 2.43, La 2.60", "angles_at_X_from_M_degrees": [97, 113, 126], "distances_Å": {"M–X": 2.6}, "Bader_charges": {"M": 2.19, "X": -1.37}, "gap_at_Γ_eV": {"r²SCAN+rVV10": 4.14, "PBE0-D3(BJ)": 6.0}}, "products": {"distances_Å": {"M–X": 3.63, "M–Y": 2.9, "Y–H": 3.05, "X–H": 0.99}, "Bader_charges": {"M": 2.17, "X": -1.37, "Y": -0.74, "H": 0.62}, "Y's_neighbours_Å": "La 2.78, La 2.90, La 2.90, La 3.31", "other_bonds_changed": {"made": {"La–O": 4, "La–Cl(Y)": 3}, "parted": {"La–O": 5}}, "gap_at_Γ_eV": {"r²SCAN+rVV10": 4.39, "PBE0-D3(BJ)": 6.23}}, "atoms_about_M_in_the_products_Å": "La(M) 0.00 0.00 0.00; O -1.68 1.69 0.12; O -0.88 -2.27 0.12; O 0.07 -0.61 2.39; O 1.38 0.07 -2.07; O 1.10 2.13 0.71; O -1.77 -0.34 -1.96; Cl(Y) 2.77 -0.54 0.71; H(H) 0.84 -2.81 0.04; O(X) 1.73 -3.18 -0.18; La 2.63 -2.01 -2.25; La 3.31 2.19 0.92; La 3.66 -3.21 1.37; O 5.32 0.62 -0.31; La 0.78 -5.21 -1.16; O 0.54 -5.60 1.12; O 2.75 -4.27 -2.76", "rates": {"25 °C": {"free_energy_of_reaction_eV": -0.98}, "400 °C": {"free_energy_of_reaction_eV": -0.39}, "900 °C": {"free_energy_of_reaction_eV": 0.38}}}}, {"cell": 3, "atoms_M_and_X": [23, 47], "chosen_for": "a low top", "outcome": "Once put beside the bond, the molecule falls apart with no barrier. It was let go from a structure that the potential had relaxed with the molecule held together, which is no minimum, and which r²SCAN+rVV10 at 400 eV puts about 0.2 eV over the free gas. M and X stay bonded in the products.", "over_the_free_gas_and_the_bare_film_eV": {"products": {"r²SCAN+rVV10": -1.29, "r²SCAN": -0.93, "rev-vdW-DF2": -1.02, "PBE0-D3(BJ)": -1.42}}, "r²SCAN+rVV10": {"zero-point_energies_to_add_eV": {"products": 0.16}, "bare_film": {"M's_neighbours_Å": "O 2.28, O 2.34, O 2.35, O 2.45, O 2.50, O 2.79", "X's_neighbours_Å": "La 2.25, La 2.28, La 2.34", "angles_at_X_from_M_degrees": [103, 114], "distances_Å": {"M–X": 2.28}, "Bader_charges": {"M": 2.12, "X": -1.34}, "gap_at_Γ_eV": {"r²SCAN+rVV10": 4.15, "PBE0-D3(BJ)": 6.04}}, "products": {"distances_Å": {"M–X": 2.49, "M–Y": 3.07, "Y–H": 2.64, "X–H": 0.97}, "Bader_charges": {"M": 2.13, "X": -1.33, "Y": -0.79, "H": 0.58}, "Y's_neighbours_Å": "Al 2.42, La 3.00, La 3.07, La 3.37", "other_bonds_changed": {"made": {"Al–Cl(Y)": 1, "La–Cl(Y)": 1}}, "gap_at_Γ_eV": {"r²SCAN+rVV10": 4.12, "PBE0-D3(BJ)": 6.01}}, "atoms_about_M_in_the_products_Å": "La(M) 0.00 0.00 0.00; O 0.11 -1.76 1.48; O -0.91 -1.83 -1.09; O 2.29 -0.26 -0.61; O -0.99 1.45 -1.76; O(X) 0.38 0.94 2.27; H(H) -0.50 0.99 2.69; O -2.74 -0.54 1.15; Cl(Y) -1.87 2.28 0.84; Al -2.74 1.51 -1.28; La 0.92 -1.07 3.50; La 0.76 3.30 1.86; O -1.23 -0.06 4.51; O -4.36 1.79 -0.46; O -0.46 4.79 0.67; O 2.62 2.62 3.24; O -0.03 2.57 4.63; Al -1.45 1.60 5.08", "rates": {"25 °C": {"free_energy_of_reaction_eV": -0.69}, "400 °C": {"free_energy_of_reaction_eV": -0.09}, "900 °C": {"free_energy_of_reaction_eV": 0.68}}}}, {"cell": 3, "atoms_M_and_X": [23, 103], "chosen_for": "a low top", "no_result": "r²SCAN+rVV10 gave no result here. The products didn't come to rest."}, {"cell": 3, "atoms_M_and_X": [26, 80], "chosen_for": "a low top", "no_result": "r²SCAN+rVV10 gave no result here. The products didn't come to rest."}, {"cell": 3, "atoms_M_and_X": [37, 89], "chosen_for": "being typical", "outcome": "Once put beside the bond, the molecule falls apart with no barrier. It was let go from a structure that the potential had relaxed with the molecule held together, which is no minimum, and which r²SCAN+rVV10 at 400 eV puts about 2.2 eV over the free gas. M and X stay bonded in the products.", "over_the_free_gas_and_the_bare_film_eV": {"products": {"r²SCAN+rVV10": -0.4, "r²SCAN": -0.01, "rev-vdW-DF2": -0.32, "PBE0-D3(BJ)": -0.38}}, "r²SCAN+rVV10": {"zero-point_energies_to_add_eV": {"products": 0.15}, "bare_film": {"M's_neighbours_Å": "O 2.29, O 2.36, O 2.37, O 2.41, O 2.52, O 2.65, O 2.70", "X's_neighbours_Å": "Al 1.77, Al 1.79, La 2.54, La 2.70", "angles_at_X_from_M_degrees": [77, 92, 134], "distances_Å": {"M–X": 2.7}, "Bader_charges": {"M": 2.05, "X": -1.63}, "gap_at_Γ_eV": {"r²SCAN+rVV10": 4.15, "PBE0-D3(BJ)": 6.04}}, "products": {"distances_Å": {"M–X": 2.63, "M–Y": 2.98, "Y–H": 2.88, "X–H": 1.0}, "Bader_charges": {"M": 2.08, "X": -1.5, "Y": -0.77, "H": 0.62}, "Y's_neighbours_Å": "La 2.87, La 2.96, La 2.98, La 3.14", "other_bonds_changed": {"made": {"Al–O": 4, "La–Cl(Y)": 3, "La–O": 10}, "parted": {"La–O": 9, "La(M)–O": 1}}, "gap_at_Γ_eV": {"r²SCAN+rVV10": 4.08, "PBE0-D3(BJ)": 5.92}}, "atoms_about_M_in_the_products_Å": "La(M) 0.00 0.00 0.00; O 1.32 1.03 -1.57; O -0.65 2.19 0.40; O -1.23 0.50 -2.03; O 2.11 0.99 0.92; O -1.16 -2.19 0.52; O(X) 1.50 -1.75 1.27; H(H) 1.42 -1.07 2.00; Cl(Y) -1.22 -0.19 2.71; Al 0.15 -3.02 1.36; La -1.22 2.67 2.55; O 2.49 -0.50 3.26; O -0.05 -3.25 3.05; O 0.68 -4.39 0.45; Al 3.30 -1.91 2.36; O 4.37 -1.86 0.92; La 0.55 0.14 5.06; O 3.06 -3.61 2.83", "rates": {"25 °C": {"free_energy_of_reaction_eV": 0.18}, "400 °C": {"free_energy_of_reaction_eV": 0.76}, "900 °C": {"free_energy_of_reaction_eV": 1.5}}}, "doubts": ["Some of these results are doubtful; see the notes after them."], "notes_on_the_results": {"doubts": ["With the gas taken from the path's start, the film relaxes to a form 2.26 eV over its first, so energies over the bare film may be too high by as much."]}}], "run_times": ["r²SCAN+rVV10 relaxation of the film alone, in VASP, 3 runs (105 atoms): 484 to 6,739 s each on 16 vCPUs (AMD EPYC, Intel Xeon).", "a search for the reaction's paths with the learned potential PET-MAD and D3(BJ), 3 runs (107 atoms): 3,469 to 4,785 s each on 8 vCPUs (AMD EPYC).", "r²SCAN+rVV10 search for the saddle and its two sides, in VASP, with the learned potential PET-MAD choosing the steps, 8 runs (107 atoms): 762 to 5,408 s each on 16 vCPUs (AMD EPYC, Intel Xeon).", "r²SCAN+rVV10 relaxation of the products, in VASP, with the learned potential PET-MAD choosing the steps, 8 runs (107 atoms): 470 to 5,286 s each on 16 vCPUs (AMD EPYC, Intel Xeon).", "single points in r²SCAN+rVV10, then rev-vdW-DF2, then r²SCAN, then PBE0-D3(BJ), in VASP, 10 runs (2 to 107 atoms): 176 to 11,416 s each on 16 vCPUs (AMD EPYC, Intel Xeon).", "r²SCAN+rVV10 vibrations of the reacting atoms, by finite differences, in VASP, 12 runs (105 to 107 atoms): 1,440 to 4,555 s each on 16 vCPUs (AMD EPYC, Intel Xeon).", "r²SCAN+rVV10 single points with no spin, opposed spins and as a triplet, in VASP, 6 runs (107 atoms): 1,636 to 3,373 s each on 16 vCPUs (AMD EPYC, Intel Xeon).", "r²SCAN+rVV10 relaxation of the film once the gas is taken out, in VASP, with the learned potential PET-MAD choosing the steps, 6 runs (105 atoms): 1,066 to 2,754 s each on 16 vCPUs (AMD EPYC, Intel Xeon).", "r²SCAN+rVV10 relaxation and vibrations of the free gas, in VASP (2 atoms): 303 s on 16 vCPUs (Intel Xeon)."]}